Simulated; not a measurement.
{"formula": "NbOBr2", "space_group": "C2", "property": "spin–orbit splittings at the band edges", "method": {"name": "r²SCAN with spin–orbit coupling", "program": "dft", "known_error": "In our tests on 11 semiconductors with no atom heavier than tellurium, r²SCAN's split-off energies were typically 5% under the measured ones (in Carrier and Wei, arXiv:cond-mat/0403409), while its gaps are usually too narrow, and its spin splittings have had only one test against measurement (Sakano et al., arXiv:1205.3005)."}, "notes": ["The bands, and so the gap, were made self-consistent with spin–orbit coupling, with no atom moved.", "Coordinates of k are in the reciprocal axes of the conventional cell."], "caution": "The crystal's structure or ground state is in some doubt; see the notes after the results.", "structure": {"cell": {"a": 13.946, "b": 3.874, "c": 7.015, "beta": 105.41}, "sites": [["Nb", "4c", 0.0004, 0, 0.2858], ["O", "4c", 0.001, 0.5308, 0.2789], ["Br", "4c", 0.1323, 0.0418, 0.0688], ["Br", "4c", 0.1557, 0.0362, 0.584]], "relaxed_in": "r²SCAN+rVV10", "starting_structure": "a calculated one from the Materials Project"}, "values": {"r²SCAN_gap_without_the_coupling_eV": 1.07, "r²SCAN_gap_with_the_coupling_eV": 1.07, "valence_top_at": "near k = (0.98, 0.31, 0)", "conduction_bottom_at": "near k = (0.92, 0, −0.5)", "valence_spin_splitting_meV": 0, "conduction_spin_splitting_meV": 3, "conduction_spin_splitting_coefficient_α_eV_Å": "under 0.05"}, "ground_state": {"method": "r²SCAN+rVV10", "program": "dft", "energy_above_hull_meV_per_atom": 0, "magnetic_order": "none"}, "notes_on_the_results": {"notes": ["Without the coupling, neither edge is a threefold level that lies clear of the other bands, so no split-off energy is given.", "Spins at the valence edge: the band's two branches lie within 1 meV of each other. The edge is a valley away from the k-points at which time reversal makes them meet, so it has no linear coefficient.", "Spins at the conduction edge: the band's two branches lie 2.9 meV apart. The edge lies 0.039 Å⁻¹ from the zone-boundary point k = (1, 0, −0.5), where time reversal makes them meet, and under 1 meV lower than the band there. Near that point they have no splitting that is linear in k, or one with a coefficient under 0.05 eV Å. The fit gives about 0.038, which is too small to be resolved here.", "The remaining notes are on the crystal's structure and ground state.", "At its size, the gap in r²SCAN+rVV10 is typically 20 to 40% too narrow, by our tests, and can be under half the real one."]}, "run_times": {"this_property": ["r²SCAN single point, 2 runs (8 atoms): 7 s (60 k-points) and 16 s (240 k-points) on 4 vCPUs (AMD EPYC).", "r²SCAN single point with band energies, 2 runs (8 atoms, 60 k-points): 10 s (bands at 27 k-points) and 14 s (bands at 88 k-points) on 4 vCPUs (AMD EPYC).", "r²SCAN+SOC single point with band energies (8 atoms, 60 k-points, with a search for the band edges over many further k-points): 20 s on 16 vCPUs (AMD EPYC).", "Together these used 8.5 vCPU-minutes."]}}